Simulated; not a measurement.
{"formula": "NbIr7", "space_group": "Fm-3m", "property": "Mössbauer parameters", "of": {"nucleus": "193Ir"}, "method": {"name": "r²SCAN", "program": "dft", "known_error": "These runs use's own PAW data, which differ from the ground state's."}, "notes": ["Spin–orbit coupling is left out, which can move the gradients at and beside Ir. In our tests it moved some heavy elements' by next to nothing, and Bi's in Bi₂Se₃ by over half.", "The line was fitted to shifts from −2.26 to +0.26 mm/s, so one outside that range may be further off."], "caution": "Some of these results are doubtful; see the notes after them.", "structure": {"cell": {"a": 7.746}, "sites": [["Nb", "4a", 0, 0, 0], ["Ir", "4b", 0.5, 0.5, 0.5], ["Ir", "24d", 0, 0.25, 0.25]], "relaxed_in": "r²SCAN", "starting_structure": "a calculated one from the Alexandria database"}, "values": {"sites": {"Ir1": {"isomer_shift_mm_per_s": -0.16, "quadrupole_splitting_mm_per_s": 0}, "Ir2": {"isomer_shift_mm_per_s": 0.29, "quadrupole_splitting_mm_per_s": 0.58, "Vzz_1e21_V_per_m2": 3.5, "asymmetry": 0.63, "Vzz_axis": "along ⟨110⟩ (towards a neighbouring Ir)"}}, "mean_isomer_shift_mm_per_s": 0.22}, "ground_state": {"method": "r²SCAN", "program": "dft", "energy_above_hull_meV_per_atom": 43, "magnetic_order": "none"}, "notes_on_the_results": {"notes": ["The parameters are for atoms at rest. Velocities are for the γ ray of 73 keV. The splitting has the sign of eQVzz, for the ground level's tabulated quadrupole moment Q of +751 mb (Stone, IAEA, INDC(NDS)-0833, 2021). A site's number counts its element's sites in the structure's order.", "At Ir2, a coarser mesh of k-points changes the quadrupole splitting by 0.04 mm/s.", "By Löwdin's projections in the DFT code, Ir1's d orbitals hold 7.84 electrons; Ir2's d orbitals hold 7.88 electrons, and dxy + dx²−y² − (dxz + dyz)/2 − dz² is +0.05, with z along the axis of Vzz. These counts move charge from anions to cations, so they compare only between sites with like neighbours, and to about 0.03 electron. A positive imbalance makes Vzz more positive, but uneven p orbitals, which aren't counted, often outweigh it.", "The isomer shift is against Ir metal, from the density at the nucleus by a straight line that is fitted to the measured shifts of 7 sites. So few sites make the known error itself unsure, and five of them are complex ions, which we calculated in salts of our own choice."]}, "run_times": {"this_property": ["r²SCAN single point with electric field gradients (8 atoms, 15×15×15 k-mesh): 31 s on 4 vCPUs (Intel Xeon).", "r²SCAN single point with electric field gradients on a coarser k-mesh as a check (8 atoms, 12×12×12 k-mesh): 14 s on 4 vCPUs (Intel Xeon).", "r²SCAN single point (8 atoms, 9×9×9 k-mesh): 4 s on 4 vCPUs (AMD EPYC).", "Together these used 3.3 vCPU-minutes."]}}